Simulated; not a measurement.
{"formula": "ScZrRhPd", "space_group": "F-43m", "property": "Bader charges", "method": {"name": "r²SCAN, with Bader's analysis of the density", "program": "our DFT code", "known_error": "In our tests on over 100 crystals, our DFT code's and VASP's mean charges of an element differed by 0.01 e in the median, and by about 0.3 e at most, in perchlorates, where our DFT code's match a calculation with all the electrons."}, "notes": ["A Bader charge is not an oxidation state: in a salt it's usually smaller, and in an alloy it also counts how the atoms share the space.", "Our own script averages the atoms' charges, and gives any maximum of the density on a bond between two like atoms of a non-metal or metalloid to those atoms.", "Electrons between the atoms, as in an electride, count as an atom's unless the density has a maximum there."], "structure": {"cell": {"a": 6.569}, "sites": [["Sc", "4a", 0, 0, 0], ["Zr", "4b", 0.5, 0.5, 0.5], ["Rh", "4c", 0.25, 0.25, 0.25], ["Pd", "4d", 0.75, 0.75, 0.75]], "relaxed_in": "r²SCAN", "starting_structure": "a calculated one from the Alexandria database"}, "values": {"mean_charges_e": {"Sc": 1.59, "Zr": 1.59, "Rh": -1.73, "Pd": -1.44}, "mean_basin_volumes_Å3": {"Sc": 10.5, "Zr": 14.0, "Rh": 24.0, "Pd": 22.4}}, "ground_state": {"method": "r²SCAN", "program": "our DFT code", "energy_above_hull_meV_per_atom": 58, "magnetic_order": "none"}, "run_times": {"this_property": ["Our DFT code, r²SCAN single point with Bader charges (4 atoms, 14×14×14 k-mesh): 12 s on 4 vCPUs (AMD EPYC)."]}}